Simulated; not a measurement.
{"reaction": "[Ni(H₂O)₆]²⁺ + C₃H₃N₂⁻ ⇌ [Ni(C₃H₄N₂)(OH)(H₂O)₄]⁺ + H₂O", "what": "Binding of C₃H₃N₂⁻, to give Ni(II) with 1 × pyrazole, at a net charge of +1", "ligand": {"name": "pyrazole", "as_a_neutral_molecule": "C₃H₄N₂", "SMILES_without_its_movable_protons,_and_with_its_donors_numbered": "c1cc[n-:1][n:2]1"}, "about": "An equilibrium in water at 25 °C and infinite dilution, of the sort that decides what wet etches, cleans and polishes dissolve and keep in solution. A complex here has one central atom, and is given in its lowest form found, with whatever number of bound waters that has. Ions and ligands are crossed to fill series, so many of these species would really precipitate, polymerise or react further, or form too slowly to be seen, and none of that is considered.", "series": ["Binding of C₃H₃N₂⁻, to give M(II) with 1 × pyrazole, at a net charge of +1", "Binding of L, with a charge of −1, to give Ni(II) with 1 × L, at a net charge of +1", "Binding of C₃H₃N₂⁻, to give Ni(II) with n × pyrazole, at a net charge of +2 − n"], "method": {"solvent": "There are two models of the water, both inside a continuum. The fuller one gives each solute 12 explicit outer waters, beyond any that are bound to its centre. The other has no outer waters. The continuum has no hydrogen bonds, and hydrates small or highly charged ions too weakly, so without outer waters a reaction that neutralises charge is often too favourable by many powers of ten.", "structures": "The learned potential OrbMol-v2, with a cheap continuum and corrections from DFT, searched the number of bound waters, the donors, the protons' places, the shape and the conformation. The lowest forms were then relaxed in B3LYP-D4 by PySCF, in C-PCM water with SMD's radii, with def2-SVP on H to F, def2-TZVP on heavier atoms (less the main groups' f functions), and diffuse functions on N, chalcogens and halogens. They were ranked by their free energy in ωB97M-V, the main method, less 8 kJ/mol for each bound water, which is our estimate of its gain from outer waters. The lowest was given outer waters, as were any close second and any likely form with one or two more bound waters, which may last only among outer ones. The lowest of those was then taken, by that method and the potential's vibrations, or by DFT's own where those were in doubt. It's used in every method. The model with no outer waters uses the form from which that cluster was begun, which needn't be its own lowest. Except under its clusters, a species is described below as it is with no outer waters.", "outer_waters": "The learned potential searched about 250 arrangements of the outer waters on that form, and B3LYP-D4 relaxed the whole of the likeliest cluster in which the solute keeps its protons and ligands. Its vibrations are from one-sided differences of DFT's forces, less the potential's estimate of their anharmonic error. A solute X has the chemical potential of X(H₂O)₁₂, less that of (H₂O)₁₂ at a twelfth of the liquid's concentration. One minimum so stands for the liquid's many arrangements. Bound waters may come off as it relaxes, which leaves more than 12 outer ones, and those further ones are subtracted at water's own chemical potential. The solute's conformation isn't searched again among the waters, so it may keep an inner hydrogen bond that they would really open. A free ligand, or an ion with only water's ligands, usually has the mean of two or three independent searches. Any CCSD(T) value with outer waters is ωB97M-V's, plus what CCSD(T) changes in the reaction without them, in which each proton is for this counted as H₃O⁺ less H₂O. There is none if a species has another form among the waters.", "free_energies": "All methods share the terms for nuclear motion: a rigid rotor with B3LYP-D4's unscaled harmonic vibrations, from differences of its forces, with Grimme's free-rotor entropy for modes under about 100 cm⁻¹. Small imaginary wavenumbers, which waters' nearly free turns often give, count as real. The terms include the spin's multiplicity and the symmetry number, which for a complex and its clusters is that of its donors on the nearest ideal polyhedron, halved if it's chiral and its ligand isn't. A linear complex has the whole molecule's, if that is larger. Other forms, conformers and orbital degeneracy aren't counted. Solutes are at 1 mol/L, and water is the pure liquid.", "energies": "Final energies are single points by PySCF, in the def2-TZVPD basis with density fitting, in SMD's continuum of water at 25 °C, with SMD18's radii for Br and I and at least 2 Å for each metal. Elements past Kr have def2's scalar-relativistic core potentials, and there is no other relativity, no spin–orbit coupling and no counterpoise correction. The second continuum is C-PCM, with 1.2 times the van der Waals radii (1.32 Å for H, and at least 2.4 Å for metals) and no surface tensions. The values in a vacuum are on the same structures. There most ions with two or more negative charges don't bind their last electrons, which only the basis holds in. Open shells are unrestricted. Several fillings of the centre's open shell were tried where its levels lie close.", "water": "With outer waters, a water molecule's chemical potential is the step from (H₂O)₁₂ to (H₂O)₁₃, by the means of about 16 searches of each. Without them, it's that of one molecule in the continuum, at 55.34 mol/L.", "properties": "Charges, spins and Wiberg's bond orders are of ωB97M-V's orbitals in SMD, in intrinsic atomic orbitals that are built on the free atoms' Hartree–Fock orbitals. The frontier levels are that calculation's too, where the lowest empty one is often a diffuse state, and the dipole is about the centre of mass.", "tests": "Of 464 species that were searched again with twice the starts, 13 came out over 14 kJ/mol lower with outer waters, which is 2.5 powers of ten in a constant, and 13 as much higher. The largest fall was 25 kJ/mol. Of 925 searches of outer waters on ions that had several, 1 ended over 25 kJ/mol above their middle one, or the lower of two. Such a stray is left out, but wouldn't be noticed in a complex with a ligand, which nearly always has only one. In 189 reactions with no outer waters, ωB97M-V/def2-QZVPPD was 2.9 kJ/mol from the main method on average (4.2% of their free energies' mean size). In 189 reactions with no outer waters, ωB97M-V by Psi4 was 0.9 kJ/mol from the main method on average (1.3% of their free energies' mean size).", "runs": "The runs below include those on rival forms, whose warnings needn't apply to the forms that are used."}, "results": [{"model": "with 12 outer waters", "equation": "[Ni(H₂O)₆]²⁺ + C₃H₃N₂⁻ ⇌ [Ni(C₃H₄N₂)(OH)(H₂O)₄]⁺ + H₂O", "known_error": "Against 553 binding constants that were measured, or follow from measured constants, ωB97M-V's values with 12 outer waters were 2.5 powers of ten off on average (50% of their mean size), with a mean error of +1.8. The other methods' average misses were: PBE0-D3(BJ) 3.3, r²SCAN-D4 2.9, CCSD(T) 2.5 (on 131). Between like-charged cases that differ only in the ion or the ligand, the 2741 changes were off by 67% of their measured mean size, and 92% of the 1754 of a power of ten or more had the right sign. Within one oxidation state, the 2708 changes were off by 67% of their measured mean size, and 92% of the 1736 of a power of ten or more had the right sign. The check of ωB97M-V, whose marks were 2 powers of ten, 50% and 85%, was missed. For the 270 with a ligand that we class, like this one, as binding by one donor, the mean error was +0.3, with a standard deviation of 1.9. For the 137 with this case's charges, the mean error was +1.3, with a standard deviation of 2.0. For the 43 with this ion, the mean error was +3.4, with a standard deviation of 2.5. Too few have this ligand to give an error for those.", "scatter": "Independent searches of one solute's outer waters scatter by about 6 kJ/mol, which here is a standard deviation of about 1.3 in the value.", "log₁₀ K of binding": {"ωB97M-V": 10.6, "PBE0-D3(BJ)": 10.4, "r²SCAN-D4": 10.5}, "agreement": "The 3 methods agree in sign, and span 0.2, or 2% of ωB97M-V's value. They share the structures and the model of the water, whose errors aren't in that spread."}, {"model": "with no outer waters", "equation": "[Ni(H₂O)₆]²⁺ + C₃H₃N₂⁻ ⇌ [Ni(C₃H₄N₂)(OH)(H₂O)₄]⁺ + H₂O", "known_error": "Against 553 binding constants that were measured, or follow from measured constants, ωB97M-V's values with no outer waters were 9.3 powers of ten off on average (185% of their mean size), with a mean error of +9.3. The other methods' average misses were: PBE0-D3(BJ) 10.0, r²SCAN-D4 10.1, LC-ωPBE-D3(BJ) 10.4, CCSD(T) 9.1 (on 188). Between like-charged cases that differ only in the ion or the ligand, the 2741 changes were off by 121% of their measured mean size, and 93% of the 1754 of a power of ten or more had the right sign. Within one oxidation state, the 2708 changes were off by 120% of their measured mean size, and 93% of the 1736 of a power of ten or more had the right sign. The check of ωB97M-V, whose marks were 2 powers of ten, 50% and 85%, was missed. For the 270 with a ligand that we class, like this one, as binding by one donor, the mean error was +6.9, with a standard deviation of 5.1. For the 137 with this case's charges, the mean error was +7.7, with a standard deviation of 4.2. For the 43 with this ion, the mean error was +9.3, with a standard deviation of 5.4. Too few have this ligand to give an error for those.", "log₁₀ K of binding": {"ωB97M-V": 13.2, "PBE0-D3(BJ)": 14.3, "r²SCAN-D4": 14.5, "LC-ωPBE-D3(BJ)": 15.6}, "agreement": "The 4 methods agree in sign, and span 2.4, or 18% of ωB97M-V's value. They share the structures and the model of the water, whose errors aren't in that spread.", "in_another_continuum": {"ωB97M-V in C-PCM": 16.5}}], "free_energy's_parts_kJ_per_mol": {"ωB97M-V energy in a vacuum": -942.4, "ωB97M-V SMD solvation": 857.4, "B3LYP-D4 nuclear motion, with spin and symmetry": 9.9, "total with no outer waters": -75.1, "ωB97M-V change to the model with outer waters": 14.4, "total with 12 outer waters": -60.8}, "species": [{"species": "[Ni(H₂O)₆]²⁺", "spin": "triplet", "spins_tried": ["triplet"], "ωB97M-V_⟨S²⟩": 2.003, "coordination_number": 6, "shape": "octahedral", "bonds_to_the_centre": [{"donor": "H₂O", "B3LYP-D4_lengths_Å": [2.083, 2.084, 2.085, 2.086, 2.086, 2.088], "ωB97M-V_bond_orders": [0.17, 0.17, 0.17, 0.17, 0.17, 0.16]}], "ωB97M-V_charges_e": {"Ni": 1.42, "H₂O, on average": 0.1}, "ωB97M-V_spin_on_the_centre": 1.78, "most_positive_proton": {"on": "O", "ωB97M-V_charge_e": 0.436, "B3LYP-D4_bond_length_Å": 0.972}, "ωB97M-V_levels_eV": {"highest filled": -11.33, "lowest empty": 0.349}, "ωB97M-V_dipole_D": 3.65, "ωB97M-V_SMD_solvation_energy_kJ_per_mol": -916.6, "B3LYP-D4_zero_point_energy_kJ_per_mol": 390.5, "B3LYP-D4_symmetric_stretch_of_the_bonds_to_the_centre_cm⁻¹": 361, "symmetry_number": 24, "searched": {"relaxations by the learned potential": 264, "constitutions ranked by DFT": 7, "forms that DFT began to relax": 5}, "its_clusters_with_outer_waters": [{"hydrogen_bonds_given_to_the_outer_waters": 12, "hydrogen_bonds_taken_from_them": 6, "ωB97M-V_charge_on_them_e": 0.51, "B3LYP-D4_bonds_to_the_centre_Å": {"H₂O": [2.1, 2.103, 2.104, 2.112, 2.113, 2.114]}, "ωB97M-V_chemical_potential_less_that_with_no_outer_waters_kJ_per_mol": -19.2}, {"hydrogen_bonds_given_to_the_outer_waters": 12, "hydrogen_bonds_taken_from_them": 5, "ωB97M-V_charge_on_them_e": 0.55, "B3LYP-D4_bonds_to_the_centre_Å": {"H₂O": [2.098, 2.099, 2.101, 2.102, 2.119, 2.124]}, "ωB97M-V_chemical_potential_less_that_with_no_outer_waters_kJ_per_mol": -19.9}, {"hydrogen_bonds_given_to_the_outer_waters": 12, "hydrogen_bonds_taken_from_them": 5, "ωB97M-V_charge_on_them_e": 0.56, "B3LYP-D4_bonds_to_the_centre_Å": {"H₂O": [2.079, 2.094, 2.108, 2.108, 2.121, 2.14]}, "ωB97M-V_chemical_potential_less_that_with_no_outer_waters_kJ_per_mol": -19.3}]}, {"species": "C₃H₃N₂⁻", "spin": "singlet", "ωB97M-V_most_negative_donor's_charge_e": -0.42, "ωB97M-V_levels_eV": {"highest filled": -8.296, "lowest empty": 1.529}, "ωB97M-V_dipole_D": 5.04, "ωB97M-V_SMD_solvation_energy_kJ_per_mol": -266.8, "B3LYP-D4_zero_point_energy_kJ_per_mol": 150.2, "symmetry_number": 2, "searched": {"relaxations by the learned potential": 132, "constitutions ranked by DFT": 1, "forms that DFT began to relax": 1}, "its_clusters_with_outer_waters": [{"hydrogen_bonds_given_to_the_outer_waters": 0, "hydrogen_bonds_taken_from_them": 4, "ωB97M-V_charge_on_them_e": -0.35, "ωB97M-V_chemical_potential_less_that_with_no_outer_waters_kJ_per_mol": -16.6}, {"hydrogen_bonds_given_to_the_outer_waters": 0, "hydrogen_bonds_taken_from_them": 4, "ωB97M-V_charge_on_them_e": -0.35, "ωB97M-V_chemical_potential_less_that_with_no_outer_waters_kJ_per_mol": -19.3}, {"hydrogen_bonds_given_to_the_outer_waters": 0, "hydrogen_bonds_taken_from_them": 4, "ωB97M-V_charge_on_them_e": -0.35, "ωB97M-V_chemical_potential_less_that_with_no_outer_waters_kJ_per_mol": -20.1}]}, {"species": "[Ni(C₃H₄N₂)(OH)(H₂O)₄]⁺", "spin": "triplet", "spins_tried": ["triplet"], "ωB97M-V_⟨S²⟩": 2.003, "coordination_number": 6, "shape": "octahedral", "opposite_each_other": ["H₂O and H₂O", "H₂O and OH", "H₂O and ring N of C₃H₄N₂"], "bonds_to_the_centre": [{"donor": "ring N of C₃H₄N₂", "B3LYP-D4_lengths_Å": [2.057], "ωB97M-V_bond_orders": [0.22]}, {"donor": "OH", "B3LYP-D4_lengths_Å": [2.008], "ωB97M-V_bond_orders": [0.27]}, {"donor": "H₂O", "B3LYP-D4_lengths_Å": [2.135, 2.137, 2.138, 2.142], "ωB97M-V_bond_orders": [0.14, 0.14, 0.14, 0.13]}], "ωB97M-V_charges_e": {"Ni": 1.37, "C₃H₄N₂": 0.06, "H₂O, on average": 0.08, "OH": -0.76}, "ωB97M-V_spin_on_the_centre": 1.76, "the_ligands'_movable_protons_are_on": {"ring N": 1}, "most_positive_proton": {"on": "O", "ωB97M-V_charge_e": 0.43, "B3LYP-D4_bond_length_Å": 0.971}, "ωB97M-V_levels_eV": {"highest filled": -9.585, "lowest empty": 0.518}, "ωB97M-V_dipole_D": 6.44, "ωB97M-V_SMD_solvation_energy_kJ_per_mol": -295.2, "B3LYP-D4_zero_point_energy_kJ_per_mol": 480.8, "symmetry_number": 1, "searched": {"relaxations by the learned potential": 528, "constitutions ranked by DFT": 35, "forms that DFT began to relax": 11}, "other_forms": [{"form": "[Ni(C₃H₃N₂)(H₂O)₅]⁺", "spin": "triplet", "shape": "octahedral", "donors": {"ring N of C₃H₃N₂": 1, "H₂O": 5}, "free_energy_above_it_with_no_outer_waters_kJ_per_mol": {"ωB97M-V": -1.3, "PBE0-D3(BJ)": -3.7, "r²SCAN-D4": -2.0, "LC-ωPBE-D3(BJ)": 0.5}}, {"form": "[Ni(C₃H₄N₂)(OH)(H₂O)₃]⁺", "spin": "triplet", "shape": "square pyramidal", "donors": {"ring N of C₃H₄N₂": 1, "OH": 1, "H₂O": 3}, "the_ligands'_movable_protons_are_on": {"ring N": 1}, "free_energy_above_it_with_no_outer_waters_kJ_per_mol": {"ωB97M-V": 18.5, "PBE0-D3(BJ)": 14.6, "r²SCAN-D4": 20.6, "LC-ωPBE-D3(BJ)": 11.2}}], "B3LYP-D4_harmonic_wavenumbers_cm⁻¹": "43i 51 61 88 95 115 119 125 128 138 142 147 154 184 188 207 222 241 258 281 302 318 416 421 429 442 461 536 546 553 567 624 664 678 779 847 900 925 931 938 1033 1062 1132 1208 1277 1395 1439 1513 1551 1575 1578 1579 1584 3254 3257 3265 3277 3750 3752 3753 3756 3813 3824 3827 3828 3831", "B3LYP-D4_atoms_Å": "Ni 0.000 0.000 0.000; C 0.455 1.834 3.653; C 0.042 3.025 3.061; C -0.199 2.694 1.713; N 0.052 1.396 1.511; N 0.445 0.893 2.689; H 0.750 1.595 4.673; H -0.069 3.996 3.539; H -0.537 3.324 0.892; O -0.693 1.460 -1.405; O 0.556 -1.402 1.325; O 1.978 0.511 -0.619; O 0.015 -1.408 -1.608; O -2.067 -0.427 0.339; H 0.669 -0.120 2.666; H -1.489 1.190 -1.891; H -0.036 1.664 -2.090; H 1.406 -1.781 1.062; H 2.576 0.677 0.128; H 2.399 -0.204 -1.124; H -0.763 -1.373 -2.187; H 0.041 -2.318 -1.273; H -2.489 0.266 0.873; H -2.157 -1.236 0.867", "forms_compared_with_outer_waters": {"about": "Each is from its own search, and as DFT left it. Their free energies are by ωB97M-V and the learned potential's vibrations, and are unsure by about 10 kJ/mol. ", "forms": [{"form": "[Ni(C₃H₄N₂)(OH)(H₂O)₄]⁺", "spin": "triplet", "shape": "octahedral", "donors": {"ring N of C₃H₄N₂": 1, "H₂O": 4, "OH": 1}, "the_ligands'_movable_protons_are_on": {"ring N": 1}, "free_energy_kJ_per_mol": 0}, {"form": "[Ni(C₃H₃N₂)(H₂O)₅]⁺", "spin": "triplet", "shape": "octahedral", "donors": {"ring N of C₃H₃N₂": 1, "H₂O": 5}, "free_energy_kJ_per_mol": 23}]}, "its_clusters_with_outer_waters": [{"hydrogen_bonds_given_to_the_outer_waters": 10, "hydrogen_bonds_taken_from_them": 5, "ωB97M-V_charge_on_them_e": 0.16, "B3LYP-D4_bonds_to_the_centre_Å": {"ring N of C₃H₄N₂": [2.079], "OH": [2.043], "H₂O": [2.116, 2.143, 2.149, 2.167]}, "ωB97M-V_chemical_potential_less_that_with_no_outer_waters_kJ_per_mol": -32.8}], "the_first_cluster's_B3LYP-D4_atoms_Å": "Ni 0.000 0.000 0.000; C -0.141 3.073 2.918; C -0.108 3.895 1.796; C -0.088 3.004 0.706; N -0.111 1.737 1.136; N -0.137 1.800 2.478; H -0.168 3.298 3.983; H -0.095 4.981 1.769; H -0.058 3.222 -0.358; O -0.824 1.075 -1.661; O 0.756 -1.120 1.531; O 1.976 0.657 -0.601; O 0.180 -1.628 -1.392; O -1.933 -0.736 0.447; H -0.194 0.937 3.044; H -1.174 0.433 -2.318; H -0.125 1.607 -2.123; H 0.747 -2.051 1.259; H 2.571 0.485 0.164; H 2.309 0.056 -1.312; H -0.626 -1.715 -1.946; H 0.383 -2.495 -0.962; H -2.656 -0.596 -0.205; H -2.309 -0.459 1.315; O 2.567 -1.094 -2.628; H 1.645 -1.365 -2.416; H 2.507 -0.504 -3.411; O -0.464 -0.723 3.722; H 0.044 -1.013 4.492; H 0.057 -0.997 2.873; O -3.230 2.304 -0.912; H -3.255 2.387 0.072; H -2.317 2.006 -1.124; O 3.683 -2.508 -0.396; H 3.656 -1.825 0.313; H 3.486 -2.014 -1.216; O 1.230 -3.690 -0.004; H 2.161 -3.375 -0.143; H 1.221 -4.621 -0.269; O -1.979 -1.073 -2.983; H -2.169 -1.221 -3.921; H -2.842 -0.886 -2.544; O 3.241 -0.513 1.501; H 3.605 -0.275 2.365; H 2.258 -0.774 1.638; O -3.988 -0.239 -1.367; H -3.895 0.742 -1.229; H -4.905 -0.471 -1.157; O -2.918 -0.001 2.910; H -2.110 -0.310 3.392; H -3.653 -0.541 3.235; O 1.292 2.463 -2.640; H 1.646 1.952 -3.400; H 1.749 2.080 -1.864; O 2.298 0.798 -4.680; H 3.112 1.079 -5.127; H 1.683 0.575 -5.397; O -3.430 2.518 1.846; H -3.217 1.660 2.279; H -2.752 3.134 2.164"}], "run_times": ["a search by a learned potential (OrbMol-v2, with a cheap continuum), with single points by B3LYP-D4 in C-PCM water in PySCF, 4 runs (3 to 24 atoms): 18 to 342 s each on 8 vCPUs (AMD EPYC, Intel Xeon).", "relaxation of the likeliest forms by B3LYP-D4 in C-PCM water, in PySCF, 2 runs (19 to 21 atoms): 372 to 481 s each on 8 vCPUs (AMD EPYC, Intel Xeon).", "a search by a learned potential (OrbMol-v2, with a cheap continuum), with single points and forces by B3LYP-D4 in C-PCM water in PySCF, 3 runs (19 to 24 atoms): 189 to 765 s each on 8 vCPUs (AMD EPYC).", "relaxation of the likeliest forms by B3LYP-D4 in C-PCM water, in PySCF, 2 runs (3 to 8 atoms): 17 to 24 s each on 4 vCPUs (AMD EPYC).", "vibrations by B3LYP-D4 in C-PCM water, in PySCF, 2 runs (3 to 8 atoms): 5 to 60 s each on 4 vCPUs (AMD EPYC).", "def2-TZVPD single points in PySCF, in four functionals in SMD water, and in ωB97M-V also in C-PCM and a vacuum, 12 runs (3 to 24 atoms): 11 to 1,326 s each on 4 vCPUs (AMD EPYC, Intel Xeon).", "vibrations by B3LYP-D4 in C-PCM water, in PySCF, 4 runs (19 to 24 atoms): 258 to 1,101 s each on 16 vCPUs (AMD EPYC).", "a search of outer waters by a learned potential (OrbMol-v2, with a cheap continuum), 8 runs (44 to 60 atoms): 581 to 1,603 s each on 32 vCPUs (AMD EPYC, Intel Xeon).", "relaxation with outer waters by B3LYP-D4 in C-PCM water, in PySCF, 6 runs (44 to 55 atoms): 412 to 1,260 s each on 16 vCPUs (AMD EPYC, Intel Xeon).", "vibrations with outer waters by B3LYP-D4 in C-PCM water, in PySCF, 16 runs (44 to 60 atoms): 1,230 to 4,703 s each on 32 vCPUs (AMD EPYC, Intel Xeon).", "def2-TZVPD single points in PySCF, in three functionals in SMD water, 6 runs (44 to 55 atoms): 518 to 1,486 s each on 16 vCPUs (AMD EPYC, Intel Xeon).", "relaxation of the likeliest forms by B3LYP-D4 in C-PCM water, in PySCF, 2 runs (24 atoms): 149 to 1,020 s each on 16 vCPUs (AMD EPYC, Intel Xeon).", "relaxation with outer waters by B3LYP-D4 in C-PCM water, in PySCF, 2 runs (60 atoms): 1,483 to 1,933 s each on 32 vCPUs (AMD EPYC, Intel Xeon).", "def2-TZVPD single points in PySCF, in three functionals in SMD water, 2 runs (60 atoms): 1,639 to 1,709 s each on 32 vCPUs (AMD EPYC)."]}